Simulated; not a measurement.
{"formula": "Zn2SeS", "space_group": "P3m1", "property": "quasiparticle band gap", "method": {"name": "G₀W₀ from r²SCAN, without phonons or spin–orbit coupling, but for the values that name the coupling", "program": "dft", "known_error": "In our tests on 44 semiconductors without heavy atoms, none an oxide, G₀W₀ from r²SCAN missed the measured band gap by 0.15 eV on average, and was more often too wide."}, "notes": ["For the gap with spin–orbit coupling, each band edge is moved as the coupling moves it in r²SCAN.", "Excitons absorb light below this gap: by some tens of meV in a covalent semiconductor, by up to several tenths of an eV in an oxide, and by 1 to 4 eV where molecular ions or separate groups, such as NO₂⁻ or VO₄³⁻, hold them.", "The DFT code gives the quasiparticle levels, and our own scripts extrapolate them in plane waves and k-points and interpolate them onto a denser mesh of k-points."], "caution": "The crystal's structure or ground state is in some doubt; see the notes after the results.", "values": {"band_gap_eV": 3.05, "gap_type": "direct", "valence_top_at": "Γ", "conduction_bottom_at": "Γ", "least_direct_gap_eV": 3.05, "numerical_error_eV": 0.06, "quasiparticle_weight_at_valence_top": 0.79, "quasiparticle_weight_at_conduction_bottom": 0.81, "gap_between_the_same_states_in_r²SCAN_eV": 2.08, "gap_between_the_same_states_with_bare_exchange_eV": 8.9, "band_gap_with_spin_orbit_eV": 2.94, "least_direct_gap_with_spin_orbit_eV": 2.94}, "structure": {"cell": {"a": 3.903, "c": 6.411}, "sites": [["Zn", "1a", 0, 0, 0], ["Zn", "1b", "1/3", "2/3", 0.4775], ["Se", "1a", 0, 0, 0.6166], ["S", "1b", "1/3", "2/3", 0.1136]], "relaxed_in": "r²SCAN", "starting_structure": "a calculated one from the Open Quantum Materials Database"}, "ground_state": {"method": "r²SCAN", "program": "dft", "energy_above_hull_meV_per_atom": 16, "band_gap_eV": 2.08, "magnetic_order": "none"}, "notes_on_the_results": {"notes": ["On 108 k-points, with the screening and the empty bands cut off at 100 eV, G₀W₀'s gap is an unconverged 2.94 eV. Extrapolating the mesh, from 48 and 108 points, changes that by +0.03 eV. Extrapolating the basis, by runs with harder PAW files and cutoffs of up to 400 eV on a coarser mesh, and by a remainder that is fitted to higher cutoffs in small cells, changes it by +0.08 eV. The numerical error is about ±0.06 eV, mostly from the basis.", "The remaining notes are on the crystal's structure and ground state.", "Another structure of this formula, one from the Materials Project in space group P-4m2, lies 6 meV per atom below the crystal."]}, "run_times": {"this_property": ["G₀W₀@r²SCAN quasiparticle energies with their ground state, 5 runs (4 atoms): from 8 s (2×2×2 k-mesh, 215 bands, 100 eV screening cutoff) to 33 s (108 k-points, 215 bands, 100 eV screening cutoff) on 4 vCPUs (AMD EPYC), summing to 96 s.", "G₀W₀@r²SCAN quasiparticle energies with their ground state (4 atoms, 2×2×2 k-mesh, 1,568 bands, 400 eV screening cutoff): 17 s on 16 vCPUs (AMD EPYC).", "r²SCAN single point with band energies (4 atoms, 144 k-points, bands at 21 k-points): 9 s on 4 vCPUs (AMD EPYC).", "r²SCAN+SOC single point with band energies (4 atoms, 144 k-points, with a search for the band edges over many further k-points): 7 s on 16 vCPUs (AMD EPYC).", "Together these used 13 vCPU-minutes."]}}